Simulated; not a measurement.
{"property": "adsorption energy", "adsorbate": "SiH3Me", "adsorbate_name": "methylsilane", "adsorbate_formula": "CH6Si", "surface": "bare Cu(111)", "series": ["Adsorption of the methylsilanes on bare Cu(111), changing the number of methyl groups", "Adsorption of SiH3Me on the metals, nitrides and oxides that meet in selective deposition, changing the surface"], "definition": "The energy of the slab with one adsorbate, less those of the relaxed clean slab and the free adsorbate, so that a negative one means binding. It has no zero-point, thermal or spin–orbit term.", "method": "Plane-wave PAW DFT, with a dipole correction and Gaussian smearing of 0.2 eV, extrapolated to none. r²SCAN+rVV10 relaxed the slabs at a cutoff of 570 eV with a shifted 2×2 mesh, and their energies are single points with a shifted 4×4 mesh. rev-vdW-DF2, vdW-DF2 and RPBE each relaxed the lowest structure and its references again, with no search of its own (so a looser form may be lower in it) and with the slab scaled to its own lattice, at 510 eV (570 for vdW-DF2). The free adsorbate is in a box, at Γ with 0.01 eV of smearing. The DFT code's cutoffs are the middle of a smooth edge, and its single points have its search for lower electronic states. The slab's runs have no spin.", "slab": "The slab was cut from the bulk crystal, with 4 atomic layers. The lowest 2 are held at the bulk's places. Its cell has 64 Cu, and one adsorbate on one side, which is 1.14 per nm².", "search": "The learned potential PET-MAD with D3 and another learned potential proposed poses from 240 starts and 48 further moves. DFT took a few steps in 10 trials, and went on to relax 4. The search was for the whole molecule, and didn't look for its reactions, whose products may lie much lower. Starts were put in contact, so a barrier may lie between the gas and a structure here.", "known_errors": "Against 16 measured energies of NH₃ and small organic molecules on Cu, Ag, Au and Pt, r²SCAN+rVV10 failed our check. It missed them by 0.22 eV on average (31% of their mean), always binding too strongly, and changes between like cases by 0.22 eV (42%). The other methods' errors in the energies were 11% in rev-vdW-DF2, 34% in vdW-DF2 and 55% in RPBE (4 cases). None of those adsorbates had Si. Against the RPA on its own structures, on Cu, Ru, Mo and TiN, r²SCAN+rVV10 bound molecules more strongly by 0.42 eV on average (44%, in 38 cases), and atoms and radicals by 0.45 eV (12%, in 17). rev-vdW-DF2 did so by 21% and 13%. In 70 random cases, two searches that were at least as thorough as this one differed by over 0.05 eV in five (by up to 1.2 eV, or about 50%), and in a sixth only one of them found a minimum with the molecule whole. So a lower structure is missed in a few per cent or more. In 25 cases, 1.3 to 2 times the area moved the energy by 0.02 eV on average (1%), and 0.19 at most. On ten metallic faces two more held layers moved CO's and O's energies by 0.06 eV on average (2%), and by 0.13 at most.", "adsorption_energy_eV": {"r²SCAN+rVV10": -0.68, "rev-vdW-DF2": -0.37, "vdW-DF2": -0.25, "RPBE": 0.29}, "agreement": "The functionals disagree on the sign, which is negative only in r²SCAN+rVV10, rev-vdW-DF2 and vdW-DF2. They span 0.97 eV, or 143% of r²SCAN+rVV10's value.", "in_r²SCAN+rVV10": {"geometry": {"about": "A bond here is a distance within 0.4 Å of the sum of two covalent radii, or 0.3 Å with H.", "binding": "Its Si is bonded to 2 Cu of the surface; 2 of its H are each bonded to 1 Cu of the surface.", "bonds_to_the_surface": {"adsorbate Si (which had bonds to 1 C and 3 H) to surface Cu": {"ang": [2.36, 2.37], "bond_index_ICOBI": [0.24, 0.24]}, "adsorbate H (which had bonds to 1 Si) to surface Cu": {"ang": [1.6, 1.6], "bond_index_ICOBI": [0.13, 0.13]}}, "height_of_its_lowest_Si_over_the_outermost_Cu_ang": 2.06, "its_most_changed_bonds_free_and_adsorbed_ang": {"Si–H": [[1.485, 1.704], [1.485, 1.697], [1.485, 1.489]], "Si–C": [[1.867, 1.874]], "C–H": [[1.091, 1.093], [1.091, 1.092], [1.091, 1.092]]}, "largest_move_in_the_slab_but_for_H_ang": {"Cu": 0.09}, "shortest_distance_to_its_periodic_images_ang": 6.78}, "parts_of_the_energy_eV": {"straining_the_slab": 0.06, "straining_the_adsorbate": 1.44, "joining_the_two_in_those_shapes": -2.18}, "rVV10's_term_within_the_whole_eV": -0.33, "bader_charges_e": {"net_on_the_adsorbate's_atoms": -0.05, "at_its_closest_bonds_before_and_after": {"adsorbate Si (which had bonds to 1 C and 3 H)": [2.81, 2.35], "adsorbate H (which had bonds to 1 Si)": [-0.7, -0.51], "surface Cu": [-0.03, -0.01]}}, "dipole_of_the_free_adsorbate_debye": 0.86, "work_function_clean_and_covered_eV": [4.93, 4.33], "d_band_centre_of_the_clean_site_from_the_fermi_level_eV": {"Cu": -2.6}, "other_relaxed_structures": [{"binding": "Its Si is bonded to 3 Cu of the surface; 3 of its H are each bonded to 1 Cu of the surface.", "closest_bonds": ["adsorbate Si (which had bonds to 1 C and 3 H) to surface Cu, 2.38 Å", "adsorbate Si (which had bonds to 1 C and 3 H) to surface Cu, 2.38 Å"], "energy_from_the_same_zero_eV": -0.66}], "structure": {"about": "In Å, from the slab's nearest atom, with z along the outward normal.", "cell_ang": [[10.07, 0.0, 0.0], [-5.035, 8.721, 0.0], [0.0, 0.0, 27.0]], "adsorbate": ["Si -0.67 -1.08 1.99", "H -1.49 -2.51 1.57", "H 0.14 0.35 1.55", "H -1.78 -0.44 2.75", "C 0.59 -1.79 3.17", "H 1.40 -2.28 2.63", "H 1.02 -1.00 3.79", "H 0.12 -2.53 3.83"], "nearest_atoms_of_the_slab": ["Cu 0.00 0.00 0.00", "Cu -1.28 -2.22 0.01", "Cu 1.25 2.17 -0.08", "Cu -2.54 -4.39 -0.08", "Cu 1.28 -2.22 -0.11", "Cu -1.28 2.19 -0.09", "Cu -3.82 -2.21 -0.09", "Cu 2.53 -0.02 -0.09", "Cu 0.00 -4.41 -0.09", "Cu -2.56 0.00 -0.09", "Cu 3.76 -2.20 -0.08", "Cu 2.51 -4.38 -0.08", "Cu 1.25 0.70 -2.10", "Cu -1.26 -3.65 -2.10"]}}, "as_the_other_functionals_relaxed_it": {"rev-vdW-DF2": {"lattice_longer_by_percent": 1.3, "bond_from_its_Si_to_Cu_ang": 2.42}, "vdW-DF2": {"lattice_longer_by_percent": 5.4, "binding": "No atom of it is within bonding distance of the surface, and it has no ordinary hydrogen bond.", "distance_from_its_H_to_Cu_ang": 2.95}, "RPBE": {"lattice_longer_by_percent": 3.2, "binding": "2 of its H are each bonded to 1 Cu of the surface; its Si is bonded to 2 Cu of the surface.", "bond_from_its_H_to_Cu_ang": 1.66}}, "orbital_levels_from_the_vacuum_eV": {"about": "An empty level within 1.2 eV of the vacuum is left out.", "r²SCAN+rVV10": {"free_adsorbate": {"highest_filled": -8.19}}}, "runs_below": "They are those on the slab with its adsorbate, and any that ran out of memory. The references' had like inputs, and are left out with their warnings. The first steps were stopped after six on purpose, which the DFT code can call a failure.", "run_times": ["relaxations with a learned potential, and not DFT (72 atoms): 16 s on one shared H100.", "search for poses with the learned potential PET-MAD-S 1.6.0 and D3 (72 atoms): 1,238 s on 16 vCPUs (AMD EPYC).", "r²SCAN+rVV10 first steps from several poses in the DFT code, 3 runs (72 atoms): 327 to 713 s each on 8 vCPUs (AMD EPYC).", "r²SCAN+rVV10 relaxation, 4 runs (72 atoms): 95 to 494 s each on 8 vCPUs (AMD EPYC).", "r²SCAN+rVV10 single point, 2 runs (72 atoms): 299 to 674 s each on 16 vCPUs (AMD EPYC).", "rev-vdW-DF2 relaxation (72 atoms): 318 s on 8 vCPUs (AMD EPYC).", "rev-vdW-DF2 single point (72 atoms): 85 s on 16 vCPUs (AMD EPYC).", "vdW-DF2 relaxation (72 atoms): 916 s on 8 vCPUs (AMD EPYC).", "vdW-DF2 single point (72 atoms): 112 s on 16 vCPUs (AMD EPYC).", "RPBE relaxation (72 atoms): 191 s on 8 vCPUs (AMD EPYC).", "RPBE single point (72 atoms): 93 s on 16 vCPUs (AMD EPYC)."]}